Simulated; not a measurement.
{"formula": "Bi3AsS6", "space_group": "Cmc2_1", "property": "surface energy and band edges", "of": {"face": "(1 1 0)", "termination": "S, with Bi at 0.15 Å and S at 0.45 Å beneath it as cut"}, "method": {"name": "r²SCAN+rVV10 on a slab", "program": "dft"}, "notes": ["The slab is bare and stoichiometric. A learned potential (PET-OMat) chose its cut and starting positions, from which r²SCAN+rVV10 relaxed it, with its middle held.", "The values leave out spin–orbit coupling.", "The remaining notes are on the crystal's structure and ground state.", "Without spin–orbit coupling, the gap in r²SCAN+rVV10 of a compound of Pb, Bi or Po can be far wider than the real one, as it is in PbTe and Bi₂Te₃.", "With spin–orbit coupling a gap in r²SCAN+rVV10 is usually too narrow, so it needn't be nearer the real one than the gap without."], "caution": "Some of these results are doubtful; see the notes after them.", "structure": {"cell": {"a": 10.864, "b": 13.618, "c": 6.904}, "sites": [["Bi", "4a", 0, 0.1069, 0], ["Bi", "8b", 0.192, 0.3888, 0.025], ["As", "4a", 0, 0.3324, 0.5966], ["S", "4a", 0, 0.2688, 0.2079], ["S", "4a", 0, 0.4721, 0.8176], ["S", "8b", 0.1556, 0.2451, 0.7356], ["S", "8b", 0.169, 0.0266, 0.2393]], "relaxed_in": "r²SCAN+rVV10", "starting_structure": "a calculated one from the Alexandria database", "slab": {"atoms": 60, "thickness_A": 25.5, "surface_cell": {"a": 6.9, "b": 8.71, "gamma": 90.0}}}, "values": {"surface_energy_J_per_m2": null, "ionisation_energy_eV": null, "electron_affinity_eV": null}, "ground_state": {"method": "r²SCAN+rVV10", "program": "dft", "energy_above_hull_meV_per_atom": 89, "magnetic_order": "none"}, "notes_on_the_results": {"notes": ["More than 3.5 Å below the face, neighbouring atoms move 0.5 Å against each other as the slab relaxes, so it may no longer be a piece of this crystal. So its figures are unreliable, and none is given as a value.", "The cut breaks 6.7 Bi–S (2.70 to 2.86 Å) bonds per nm², besides 3.3 Bi–S (3.15 Å) contacts, for the two new faces together."], "on_the_method": {"known_error": "None applies, since it gives no value."}}, "run_times": {"this_property": ["The learned potential PET-OMat, first guess at the structure, which DFT may not use (20 atoms): 11 s on 4 vCPUs (Intel Xeon).", "The learned potential PET-OMat, screening and relaxations of candidate slabs, 3 runs (at most 128 atoms): from 2.2 min (1 face) to 10 min (13 faces) on 16 vCPUs (AMD EPYC), summing to 15 min.", "r²SCAN+rVV10 relaxation in a fixed cell, 8 runs (cell with vacuum): from 28 s (40 atoms, 6 k-points, 7 steps) to 76 s (100 atoms, 3 k-points, 8 steps) on 16 vCPUs, summing to 5.8 min.", "r²SCAN+rVV10 single point, 10 runs (cell with vacuum): from 16 s (40 atoms, 4 k-points) to 46 s (100 atoms, 6 k-points) on 16 vCPUs, summing to 4.2 min.", "r²SCAN+rVV10 single point, 3 runs (20 atoms): from 24 s (3×3×3 k-mesh) to 31 s (30 k-points) on 4 vCPUs (Intel Xeon), summing to 86 s.", "r²SCAN+rVV10 single point with band energies, 3 runs (cell with vacuum): from 40 s (60 atoms, 9 k-points, bands at 16 k-points) to 4.4 min (100 atoms, 6 k-points, bands at 14 k-points) on 16 vCPUs, summing to 5.9 min.", "r²SCAN+rVV10 single point with band energies, 2 runs (20 atoms, bands at 1 k-point): 22 s (3×3×3 k-mesh) and 28 s (36 k-points) on 4 vCPUs (Intel Xeon).", "HSE06 single point with band energies (20 atoms, 36 k-points, bands at 4 k-points): 51 s on 32 vCPUs (Intel Xeon).", "HSE06 single point, 2 runs (cell with vacuum): 80 s (40 atoms, 4 k-points) and 2.9 min (60 atoms, 2 k-points) on 16 vCPUs (Intel Xeon).", "Together these used 9.9 vCPU-hours.", "These runs were for 5 cuts of its faces together."]}}